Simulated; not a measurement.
{"formula": "Hf", "space_group": "P6_3/mmc", "property": "surface energy and work function", "of": {"face": "(0 0 0 1)", "termination": "Hf, with Hf at 2.52 Å beneath it as cut"}, "method": {"name": "r²SCAN on a slab", "program": "dft", "known_error": "In our r²SCAN tests, work functions were 0.2 eV too low on average and up to 0.7 (37 faces of 16 crystals), and five elements' mean surface energies within 21% of measurement; compounds' are untested."}, "notes": ["The surface stress is rough: in our test on one face of a metal, it went from 0.8 to 1.9 N/m with the mesh and the thickness.", "The cut breaks 33.9 Hf–Hf (3.13 Å) bonds per nm², for the two new faces together.", "The slab is bare and stoichiometric. A learned potential (PET-OMat) chose its cut and starting positions, from which r²SCAN relaxed it. A reconstruction may have been missed, and no other thickness was tried.", "The values leave out spin–orbit coupling."], "caution": "The crystal's structure or ground state is in some doubt; see the notes after the results.", "values": {"surface_energy_J_per_m2": 1.95, "work_function_eV": 4.46, "tensile_surface_stress_averaged_over_directions_N_per_m": 1.2, "outer_atoms_move_out_from_slab_middle_A": {"Hf": -0.1}}, "measured": ["The measured work function is 3.9 eV, at room temperature, by photoelectric yield, on a polycrystalline film (Eastman, Physical Review B, 1970).", "A measured value depends on the face, and on how clean and flat the surface was.", "Measured on Hf (P63/mmc): work function 3.53 eV (thermionic).", "Measured on Hf (P63/mmc): work function 3.9 eV (commercially pure, 0.2-3% Zr)."], "structure": {"cell": {"a": 3.198, "c": 5.047}, "sites": [["Hf", "2c", "1/3", "2/3", 0.25]], "relaxed_in": "r²SCAN", "starting_structure": "a measured one from the Crystallography Open Database", "slab": {"atoms": 6, "thickness_A": 15.1, "surface_cell": {"a": 3.2, "b": 3.2, "gamma": 120.0}}}, "ground_state": {"method": "r²SCAN", "program": "dft", "energy_above_hull_meV_per_atom": 0, "magnetic_order": "none"}, "notes_on_the_results": {"notes": ["The remaining notes are on the crystal's structure and ground state.", "Learned potentials relaxed some other structures of this formula and put them higher, and DFT didn't calculate them, so one may still be lower."]}, "run_times": {"this_property": ["The learned potential PET-OMat, first guess at the structure, which DFT may not use (2 atoms): 11 s on 4 vCPUs (Intel Xeon).", "The learned potential PET-OMat, screening and relaxations of candidate slabs, 3 runs (at most 112 atoms): from 20 s (1 face) to 53 s (12 faces) on 16 vCPUs (AMD EPYC), summing to 1.8 min.", "r²SCAN relaxation in a fixed cell (6 atoms, 144 k-points, cell with vacuum, 4 steps): 33 s on 4 vCPUs (AMD EPYC).", "r²SCAN relaxation in a fixed cell, 2 runs (12 atoms, cell with vacuum, 4 steps): 58 s (96 k-points) and 71 s (84 k-points) on 16 vCPUs (AMD EPYC).", "r²SCAN single point, 4 runs: from 4 s (2 atoms, 3,757 k-points) to 30 s (2 atoms, 4,590 k-points) on 4 vCPUs (AMD EPYC), summing to 66 s.", "r²SCAN single point, 2 runs (12 atoms, cell with vacuum): 23 s (187 k-points) and 77 s (170 k-points) on 16 vCPUs.", "Together these used 96 vCPU-minutes.", "These runs were for 3 cuts of its faces together."]}}